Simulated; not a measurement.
{"formula": "Ge", "space_group": "Fd-3m", "property": "point defect", "of": {"defect": "C on Ge's site"}, "method": {"name": "r²SCAN supercell at one k-point, searched from several starting structures in PBEsol, corrected for its size, and set against HSE06's band edges, with the energies of the states that are stable or nearly so from a larger supercell of 128 atoms", "program": "VASP 6.6.1, with our DFT code for the band edges and the permittivity, and pydefect 0.10.1 for the correction", "known_error": "This sort of defect wasn't checked systematically, but donors' levels deeper than 0.1 eV were 0.4 eV from measured ones on average, and anion vacancies' 0.6 eV; formation energies were 0.5 eV off for Schottky and Frenkel pairs, nearly all in halides, and a like calculation of neutral oxygen vacancies was 0.8 eV off; those tests had no larger supercell. This method failed a later check on impurities in Ge, which was that check's only host with a gap under 1 eV. It missed 7 of 21 measured levels, and we allowed at most a fifth. With each missed one put at a band edge, it was off by 24% of the gap on average, and a guess of mid-gap by 23%. That leaves out 9 more, which it hadn't settled or hadn't been run for."}, "caution": "Some of these results are doubtful; see the notes after them.", "values": {"host_band_gap_eV": 0.77, "stable_charges": [0], "transition_levels": [], "formation_energy_with_fermi_level_at_valence_band_top_eV": {"0": 2.55, "-1": 3.6, "-2": 5.0}, "formation_energy_with_fermi_level_in_mid_gap_eV": 2.55, "growth_for_these_energies": {"favours_the_defect": "most", "chemical_potentials_from_elements_at_0_K_eV": {"C": 0.0, "Ge": 0.0}, "in_equilibrium_with": ["elemental C"]}}, "structure": {"origin_choice": 2, "cell": {"a": 5.673}, "sites": [["Ge", "8a", 0.125, 0.125, 0.125]], "relaxed_in": "r²SCAN", "starting_structure": "a measured one from the Crystallography Open Database"}, "ground_state": {"method": "r²SCAN", "program": "our DFT code", "energy_above_hull_meV_per_atom": 0, "magnetic_order": "none"}, "notes_on_the_results": {"notes": ["Charges from +2 to −2 were calculated, in a supercell of 54 atoms whose images lie 12.0 Å apart. There, at one mean-value k-point, away from Γ, VASP relaxed 15 defect structures with PBEsol, and then, with r²SCAN, the best at each charge that the defect held. A relaxation stops, often at its first step in the second functional, once it is predicted to gain under 4 meV more in the first or 8 meV in the second, and that gain is counted. One that runs out of steps may have up to 50 meV left. The size correction (after Kumagai and Oba) uses a static permittivity of 17.5. Across a direct gap of only 0.37 eV that permittivity may be too large, and so the correction too small.", "Aligned by the mean electrostatic potential, HSE06's valence-band top lies 0.12 eV below r²SCAN's, and its conduction-band bottom 0.24 eV above r²SCAN's, whose gap is 0.41 eV with the supercell's settings. Unless it is said below, a deep level stays put while those edges move, so its depth changes by that edge's shift.", "With r²SCAN, VASP also relaxed the states that are stable or nearly so in a larger supercell, of 128 atoms whose images lie 16.0 Å apart, and corrected them likewise. That changed their energies by −0.18 eV at 0 and −0.12 eV at −1. The results include those changes, while the structures and any other state's energy are the first cell's. Counting from the valence-band top, the first cell alone gave no level in the gap. A still larger cell might move the formation energy by up to as much again, either way.", "The defect is neutral at every Fermi level, with no level in the gap. No negative state was found to be stable in the gap (though the crossing (0/−1) lies only 0.29 eV inside the conduction band).", "At a charge of 0, it has 4 Ge at 2.12 to 2.15 Å, where Ge had 4 Ge at 2.46 Å.", "These energies put the crystal 1 meV per atom above its competing phases of other formulas, which is within the functional's error, so it is taken as level with them, which narrows the chemical potentials' range or fixes them.", "At a charge of −1 and −2, where it isn't stable, the last carriers may be the band's own, which only so small a cell holds near the defect. Only the nearest neighbours are listed, so longer bonds may be left out.", "The remaining notes are on the crystal's structure and ground state.", "In r²SCAN, a gap as narrow as this crystal's is often half the real one, or less."]}, "run_times": {"this_property": ["Our DFT code, r²SCAN single point (2 atoms, 6×6×6 k-mesh): 4 s on 4 vCPUs (Intel Xeon).", "Our DFT code, HSE06 single point with band energies (2 atoms, 7×7×7 k-mesh, bands at 3 k-points): 10 s on 16 vCPUs (AMD EPYC).", "Our DFT code, r²SCAN single point with band energies (2 atoms, 7×7×7 k-mesh, bands at 4 k-points): 5 s on 4 vCPUs (Intel Xeon).", "Our DFT code, r²SCAN DFPT Γ-point phonons, permittivity and Born charges with their ground state (2 atoms, 9×9×9 k-mesh, 9×9×9 k-mesh for the density and further k-points of its own for the field's response): 20 s on 4 vCPUs (Intel Xeon).", "pydefect, finite-size charge corrections, 17 runs: 2 s each on 4 vCPUs (AMD EPYC), summing to 34 s.", "Its runs, timed or not, include those on the perfect crystal, and any on an element, but not those behind its hull of competing phases."]}}